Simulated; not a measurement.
{"formula": "Ga2Se5", "space_group": "I4/m", "property": "Seebeck coefficient against doping and temperature", "of": {"carriers": "electrons"}, "method": {"name": "Boltzmann equation at a constant relaxation time, on r²SCAN's bands with spin–orbit coupling and without rVV10", "program": "The DFT code and BoltzTraP2 26.3.1", "known_error": "In our only tests with gaps over 1 eV in r²SCAN, on three oxides and TiCoSb, whose gaps reach 2.2 eV, it fell short of all 14 measured coefficients, typically by a third."}, "notes": ["BoltzTraP2 interpolated the bands from 525 k-points that symmetry leaves distinct, and misses further points near the edges by about 1 meV.", "Each mass is that of one parabolic band with as many electrons and the same conductivity or Seebeck coefficient.", "The values without an axis are for grains of all orientations side by side.", "While one sign of carrier conducts, the coefficient depends on how the relaxation time changes with energy, and not on its length. The second set of values has scattering in proportion to the density of states, which in doped crystals missed measurements by more, nearly always falling short, and sometimes had the wrong sign.", "The highest power factor is sought among the dopings of 10¹⁷ to 10²¹ per cm³ that give the coefficient the carriers' own sign, and leave the Fermi level within 0.5 eV of the gap.", "Doping only moves the Fermi level in the static crystal's bands, which is crude at 10²¹ per cm³. Phonon drag and polarons are left out, and whether the crystal can be so doped or so heated isn't calculated.", "The remaining notes are on the crystal's structure and ground state.", "The gap in r²SCAN+rVV10 is typically 20 to 30% too narrow, by our tests."], "caution": "Some of these results are doubtful; see the notes after them.", "structure": {"cell": {"a": 7.283, "c": 6.425}, "sites": [["Ga", "4d", 0, 0.5, 0.25], ["Se", "2a", 0, 0, 0], ["Se", "8h", 0.1752, 0.3214, 0]], "relaxed_in": "r²SCAN+rVV10", "starting_structure": "a calculated one from the Alexandria database"}, "values": {"net_doping_per_cm3": [1e+18, 1e+19, 1e+20, 1e+21], "seebeck_coefficient_microvolt_per_K": {"300 K": [-533, -340, -177, -58], "600 K": [-658, -461, -270, -106], "900 K": [-716, -518, -323, -142]}, "seebeck_coefficient_with_scattering_by_density_of_states_microvolt_per_K": {"300 K": [-417, -226, -84, -32], "600 K": [-557, -360, -181, -56], "900 K": [-631, -434, -242, -82]}, "seebeck_coefficient_by_axis_microvolt_per_K": {"a": {"300 K": [-532, -340, -178, -61], "600 K": [-662, -465, -274, -112], "900 K": [-722, -524, -328, -148]}, "c": {"300 K": [-536, -343, -173, -46], "600 K": [-646, -448, -256, -86], "900 K": [-697, -499, -302, -119]}}, "conductivity_over_relaxation_time_1e18_per_ohm_m_s": {"300 K": [0.069, 0.68, 5.9, 45], "600 K": [0.053, 0.52, 5.0, 42], "900 K": [0.044, 0.44, 4.3, 36]}, "conductivity_over_relaxation_time_by_axis_1e18_per_ohm_m_s": {"a": {"300 K": [0.078, 0.77, 6.7, 53], "600 K": [0.06, 0.6, 5.8, 49], "900 K": [0.051, 0.51, 5.0, 44]}, "c": {"300 K": [0.051, 0.5, 4.4, 30], "600 K": [0.037, 0.37, 3.5, 26], "900 K": [0.029, 0.28, 2.8, 21]}}, "undoped_seebeck_coefficient_microvolt_per_K": {"900 K": -320}, "undoped_seebeck_coefficient_with_scattering_by_density_of_states_microvolt_per_K": {"900 K": -755}, "undoped_seebeck_coefficient_by_axis_microvolt_per_K": {"a": {"900 K": -238}, "c": {"900 K": -714}}, "undoped_conductivity_over_relaxation_time_1e18_per_ohm_m_s": {"900 K": 0.00023}, "undoped_conductivity_over_relaxation_time_by_axis_1e18_per_ohm_m_s": {"a": {"900 K": 0.00028}, "c": {"900 K": 0.00012}}, "undoped_carriers_of_each_sign_per_cm3": {"900 K": 3300000000000000.0}, "fermi_level_above_the_conduction_band_bottom_eV": {"300 K": [-0.09, -0.03, 0.05, 0.19], "600 K": [-0.25, -0.13, -0.01, 0.17], "900 K": [-0.45, -0.27, -0.08, 0.14]}, "conductivity_mass_in_electron_masses": {"300 K": [0.41, 0.42, 0.48, 0.62], "600 K": [0.54, 0.54, 0.56, 0.68], "900 K": [0.65, 0.65, 0.66, 0.78]}, "seebeck_mass_in_electron_masses": {"300 K": [1.4, 1.4, 1.7, 2.0], "600 K": [1.8, 1.8, 1.9, 1.9], "900 K": [1.9, 1.9, 1.9, 1.9]}, "highest_power_factor_over_relaxation_time_1e10_W_per_m_K2_s": {"300 K": 22, "600 K": 52, "900 K": 75}, "doping_at_that_power_factor_per_cm3": {"300 K": 3e+20, "600 K": 5e+20, "900 K": 7e+20}, "seebeck_coefficient_at_that_power_factor_microvolt_per_K": {"300 K": -114, "600 K": -151, "900 K": -167}, "gap_of_these_bands_eV": 1.87}, "ground_state": {"method": "r²SCAN+rVV10", "program": "dft", "energy_above_hull_meV_per_atom": 39, "magnetic_order": "none"}, "notes_on_the_results": {"notes": ["The bands have a gap of 1.87 eV, against a gap of 1.89 eV without spin–orbit coupling.", "Within 0.3 eV of their bottom, the conduction bands have minima at a point near k = (0.27, 0.15, 0) (4 valleys), at the zone-boundary point k = (1, 0, 0) (one valley, 0.02 eV higher) and at the zone-boundary point k = (1, 0, 0) (one valley, 0.12 eV higher). Here k is in the reciprocal axes of the conventional cell. Valleys with a barrier of under 15 meV between them count as one.", "The undoped values hang on the gap, and the coefficient above all on the assumption that electrons and holes have the same relaxation time. At 900 K they hold only for a perfect crystal, since a real one's defects can outnumber so few carriers. At 900 K the coefficient can be tens of μV/K off, since the sums count no state over 18 kT from the Fermi level. At 300 and 600 K the gap is too wide for the sums to give them.", "The remaining notes are on the crystal's structure and ground state.", "Another structure of this formula, one from OQMD in space group C2/m, lies 6 meV per atom below the crystal."]}, "run_times": {"this_property": ["r²SCAN single point, 2 runs (7 atoms): 9 s (4×4×4 k-mesh) and 10 s (6×6×6 k-mesh) on 4 vCPUs (AMD EPYC).", "r²SCAN single point with band energies, 3 runs (7 atoms, 4×4×4 k-mesh): from 10 s (bands at 44 k-points) to 13 s (bands at 43 k-points) on 4 vCPUs (AMD EPYC), summing to 34 s.", "r²SCAN+SOC single point with band energies, 4 runs (7 atoms, 4×4×4 k-mesh): from 9 s (bands at 36 k-points) to 31 s (bands at 257 k-points) on 16 vCPUs (AMD EPYC), summing to 72 s.", "BoltzTraP2, band interpolation and Boltzmann transport (7 atoms, 8 bands, 525 irreducible k-points): 16 s on 4 vCPUs (Intel Xeon).", "BoltzTraP2, band interpolation and search for valleys (7 atoms, 8 bands, 525 irreducible k-points): 13 s on 4 vCPUs (Intel Xeon).", "Together these used 25 vCPU-minutes."]}}